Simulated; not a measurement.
{"formula": "Zr5Sn3", "space_group": "P6_3/mcm", "property": "surface energy and work function", "of": {"face": "(0 0 0 1)", "terminations": ["Zr3Sn3, with 2 Zr at 1.45 Å beneath it as cut", "2 Zr, with Zr3Sn3 at 1.45 Å beneath it as cut"]}, "method": {"name": "r²SCAN on a slab", "program": "dft", "known_error": "In our r²SCAN tests, work functions were 0.2 eV too low on average and up to 0.7 (37 faces of 16 crystals), and five elements' mean surface energies within 21% of measurement; compounds' are untested."}, "notes": ["The surface stress is rough: in our test on one face of a metal, it went from 0.8 to 1.9 N/m with the mesh and the thickness.", "The cut breaks 22.3 Zr–Zr (2.90 to 3.59 Å), 19.1 Zr–Sn (3.00 to 3.14 Å) and 4.8 Sn–Sn (3.44 Å) bonds per nm², for the two new faces together.", "The slab's two sides differ, so its energy and stress are their means, and any pair of numbers is in the order of the terminations.", "The slab is bare and stoichiometric. A learned potential (PET-OMat) chose its cut and starting positions, from which r²SCAN relaxed it, with its middle held. A reconstruction may have been missed, and no other thickness was tried.", "The values leave out spin–orbit coupling."], "structure": {"cell": {"a": 8.521, "c": 5.795}, "sites": [["Zr", "4d", "1/3", "2/3", 0], ["Zr", "6g", 0.2484, 0, 0.25], ["Sn", "6g", 0.6089, 0, 0.25]], "relaxed_in": "r²SCAN", "starting_structure": "a calculated one from the Materials Project", "slab": {"atoms": 32, "thickness_A": 11.6, "surface_cell": {"a": 8.52, "b": 8.52, "gamma": 120.0}}}, "values": {"mean_surface_energy_J_per_m2": 1.61, "work_function_eV": [4.16, 2.86], "mean_tensile_surface_stress_averaged_over_directions_N_per_m": 1.6, "outer_atoms_move_out_from_slab_middle_A": [{"Zr": -0.21, "Sn": 0.13}, {"Zr": -0.1}]}, "ground_state": {"method": "r²SCAN", "program": "dft", "energy_above_hull_meV_per_atom": 0, "magnetic_order": "none"}, "notes_on_the_results": {"notes": ["Another cut of this face gives 1.58 J/m²."]}, "run_times": {"this_property": ["The learned potential PET-OMat, first guess at the structure, which DFT may not use (16 atoms): 9 s on 4 vCPUs (AMD EPYC).", "The learned potential PET-OMat, screening and relaxations of candidate slabs, 3 runs (at most 112 atoms): from 44 s (1 face) to 3.5 min (11 faces) on 16 vCPUs (Intel Xeon), summing to 5.1 min.", "r²SCAN relaxation in a fixed cell, 5 runs (cell with vacuum): from 28 s (32 atoms, 25 k-points, 7 steps) to 4.0 min (48 atoms, 20 k-points, 6 steps) on 16 vCPUs, summing to 8.0 min.", "r²SCAN single point, 8 runs: from 17 s (16 atoms, 588 k-points) to 2.5 min (48 atoms, 42 k-points, cell with vacuum) on 16 vCPUs (AMD EPYC), summing to 7.2 min.", "Together these used 5.4 vCPU-hours.", "These runs were for 5 cuts of its faces together."]}}